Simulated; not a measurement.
{"material": "amorphous Al₇₉Ti₁₄La₇ oxide", "nominal_atomic_percent": {"Al": 30.74, "La": 2.72, "O": 61.09, "Ti": 5.45}, "how_its_cells_were_made": "The learned potential PET-MAD-S 1.6 cooled 6 melts of about 100 atoms (starting temperature 3000 to 3400 K) at 65 to 74 K/ps, with its pressure corrected to DFT's, to 45% of their starting temperature, and then to 300 K in a few ps. VASP, in r²SCAN+rVV10 without spin, then relaxed each glass's atoms and volume at 0 K. Springs kept the hot anions from pairing. So fast a quench leaves more disorder than a real glass has, and the composition may really crystallise or unmix.", "cell": "Number 6 of 6. One cell's values scatter about the glass's.", "atoms_in_the_cell": {"Al": 30, "La": 2, "O": 60, "Ti": 6}, "structure": {"method": "A learned potential's quench, last relaxed in r²SCAN+rVV10 by our DFT code.", "cubic_cell_side_angstrom": 10.322, "positions_angstrom": {"Al": [[2.52, 7.26, 9.67], [2.84, 0.98, 2.65], [8.5, 2.09, 9.33], [7.23, 8.4, 5.32], [2.06, 10.32, 0.25], [6.83, 7.68, 0.95], [8.54, 1.54, 2.19], [10.1, 9.9, 5.58], [4.79, 8.41, 7.42], [7.26, 0.5, 7.07], [0.21, 0.15, 8.47], [0.54, 6.28, 1.6], [0.76, 3.44, 8.42], [1.59, 8.51, 3.15], [6.0, 3.17, 2.28], [8.91, 8.42, 3.08], [4.61, 0.03, 5.14], [4.77, 8.84, 0.34], [1.66, 5.78, 4.42], [9.28, 2.18, 5.24], [5.64, 6.3, 9.24], [6.61, 6.15, 3.42], [9.8, 6.16, 9.05], [4.37, 4.5, 4.38], [3.66, 6.38, 2.16], [9.06, 9.83, 0.51], [8.07, 4.75, 0.93], [6.1, 2.73, 5.3], [6.0, 0.03, 2.81], [7.73, 8.49, 8.65]], "La": [[7.53, 5.19, 6.84], [3.52, 5.0, 7.51]], "O": [[6.21, 9.4, 4.29], [1.25, 9.18, 4.74], [5.93, 8.17, 9.43], [7.79, 3.17, 5.46], [8.73, 9.94, 2.28], [3.08, 7.82, 7.86], [1.98, 9.86, 2.12], [6.94, 4.68, 2.43], [8.23, 8.38, 0.09], [8.98, 3.39, 1.96], [1.15, 3.21, 1.36], [2.16, 6.72, 1.06], [3.93, 8.86, 5.84], [2.02, 0.64, 8.77], [9.57, 5.72, 0.52], [2.02, 2.2, 3.56], [8.45, 6.96, 8.16], [0.37, 9.91, 10.2], [5.49, 6.74, 7.43], [5.85, 4.62, 8.55], [0.53, 1.25, 5.81], [2.75, 4.5, 4.95], [4.31, 2.58, 8.47], [5.13, 3.04, 3.79], [7.06, 1.83, 8.29], [8.61, 10.07, 8.47], [5.29, 4.19, 5.93], [2.09, 4.02, 9.48], [8.56, 1.18, 0.46], [1.46, 6.63, 5.96], [4.33, 0.43, 3.39], [0.54, 9.3, 7.13], [8.59, 0.63, 5.93], [7.55, 7.39, 2.56], [3.0, 1.45, 0.92], [8.93, 8.67, 4.82], [6.83, 1.61, 2.63], [4.93, 7.42, 1.43], [3.29, 1.19, 5.88], [2.56, 7.07, 3.51], [0.09, 7.79, 2.47], [0.2, 3.56, 4.96], [5.89, 1.11, 5.93], [9.82, 4.62, 8.16], [3.46, 4.58, 1.98], [6.9, 6.04, 0.2], [0.6, 5.25, 3.08], [1.96, 3.14, 7.15], [10.08, 1.96, 8.58], [5.21, 3.03, 0.71], [7.16, 6.64, 5.04], [6.81, 9.0, 6.98], [4.89, 5.96, 3.6], [9.63, 1.69, 3.55], [3.12, 8.94, 10.22], [7.73, 3.54, 9.98], [0.94, 7.0, 9.04], [4.63, 10.12, 8.09], [6.02, 9.64, 1.23], [3.92, 6.12, 9.57]], "Ti": [[1.77, 2.49, 5.42], [2.01, 8.27, 6.41], [3.49, 1.12, 7.77], [5.9, 3.02, 9.34], [0.25, 3.32, 2.93], [2.83, 3.42, 0.72]]}}, "density": {"method": "The volume that VASP's r²SCAN+rVV10 gave after the learned potential's quench.", "known_error": "It was 4% from the measured density (root mean square) in 45 oxide glasses and dense films.", "g_per_cm3": 3.53}, "thermal_conductivity": {"method": "Calculated by the harmonic theory of Allen and Feldman, in r²SCAN+rVV10 without spin, by our plane-wave PAW DFT code. That relaxed the cell's atoms again at its volume, to 0.003 eV/Å, and found its force constants by perturbation theory, at 500 eV and Γ. They were interpolated to 4×4×4 wavevectors, with the long-ranged forces of the Born charges. A mode's diffusivity sums its couplings to the others by the heat flux, and we gave that sum's delta function a Gaussian's standard deviation of 1.5 meV, which is four spacings of the lower half of the modes. The modes have Bose–Einstein statistics, and the structure is frozen at every temperature. Anharmonicity, the long free paths of sound waves, any electrons' heat and a film's interfaces are left out.", "known_error": "It usually reads low, and it failed its check on films. For about 55 bulk oxide glasses at room temperature, it gave a median 0.8 of the measured value, and 0.65 to 1.1 for eight in ten. About a quarter of those were measured as diffusivities, which we multiplied by our own heat capacities. For 19 oxide and nitride films the median was 0.8 too, but that range was 0.5 to 1.6, and it predicted the changes between one laboratory's films no better than assuming none. In–Zn and In–Ga–Zn oxides read 0.45 to 0.75, and no oxide of Hf or Zr could be checked. Other temperatures are nearly unchecked, and the cold values can be much lower still, as Si₃N₄'s was at 100 K.", "at_300_k_w_per_m_k": 1.31, "along_x_y_and_z_at_300_k_w_per_m_k": [1.36, 1.32, 1.26], "by_temperature_w_per_m_k": {"100 K": 0.506, "150 K": 0.797, "200 K": 1.02, "250 K": 1.19, "300 K": 1.31, "400 K": 1.47, "500 K": 1.56, "600 K": 1.62}}, "dielectric_response": {"method": "Perturbation theory in r²SCAN+rVV10 by our DFT code, on a shifted 2×2×2 mesh, with the ions' part from the harmonic modes at Γ. One soft mode can dominate that part in a cell.", "known_error": "These weren't themselves checked against measurements. In 356 oxide cells both constants were a median 2% above those of a method in VASP, whose static constant erred by about 25% against measured oxides. That one was 1.6 to 1.8 times too high for five of nine films with much La or Zr, and only 0.4 to 0.6 of the four highest measured constants, those of Nb₂O₅, SrTa₂O₆, LaLuO₃ and a bismuth borate.", "electronic_dielectric_constant": 3.29, "static_dielectric_constant": 12.0, "mean_born_charges_e": {"Al": 2.87, "La": 4.0, "O": -2.0, "Ti": 4.27}}, "run_times": ["r²SCAN+rVV10 relaxation, perturbation theory with a field and Allen–Feldman sums in our DFT code (98 atoms): 289 s on 16 vCPUs (AMD EPYC)."]}